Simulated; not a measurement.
{"formula": "K2LiMnP2", "space_group": "Ibam", "property": "orbital make-up of the electronic states", "method": {"name": "r²SCAN, with Löwdin's projections of the states", "program": "our DFT code", "known_error": "In our tests on 61 crystals, our DFT code and VASP agreed within 0.05 eV on a centre and 1 point on a share nine times in ten, but another choice of orbitals often changes a share by 10 to 60% of itself, and typically moves a centre by 0.1 eV, or by 0.3 for an early metal's d and 0.7 for a metal's p."}, "notes": ["Our DFT code projects the states on free atoms' orbitals, made orthogonal by Löwdin's method, and our own script averages over energy, so counts and shares are approximate.", "A shell's centre is the mean energy of the middle 80% of its filled states, over all its element's atoms, and its marks are the means around their 10% and 90% points. Its count includes its share of the bonds, so a formally empty shell has one too.", "Energies are from the Fermi level, and states are counted down to −12 eV, or −17 for K 3p and P 3p. A shell may have gaps between its marks, so its centre is a mean and needn't be a level. Weight in a distant band can pull a mark far out, and the centre too.", "Densities of states are of both spins, and are converged to about 5%, except beside narrow peaks and in dips. Those at the Fermi level are averaged over about 0.1 eV, so beside a steep edge they take in its tail.", "The empty d shell of K isn't projected on, though those of Ca, Sr and Ba are. So the other atoms' figures take in part of that weight, and can read up to about a fifth higher than they would beside one of those three.", "The rest of the states lies in shells that aren't named, such as most elements' outer s, or in no orbital, as between the atoms. Most metals' empty p shells aren't projected on, so their neighbours' counts and shares take in part of that weight.", "The remaining notes are on the crystal's structure and ground state.", "r²SCAN can give a metal moments that are too large, or that the real one lacks, and can choose the wrong order."], "caution": "The crystal's structure or ground state is in some doubt; see the notes after the results.", "structure": {"cell": {"a": 6.237, "b": 14.422, "c": 6.19}, "sites": [["K", "8j", 0.2279, 0.1739, 0], ["Li", "4a", 0, 0, 0.25], ["Mn", "4b", 0.5, 0, 0.25], ["P", "8j", 0.2244, 0.4148, 0]], "relaxed_in": "r²SCAN", "starting_structure": "a calculated one, made by putting other elements into a structure from the Materials Project or the Crystallography Open Database and relaxing it with the learned potential PET-OMat"}, "values": {"filled_shells": {"K 3p": {"electrons_per_atom": 6.0, "centre_eV": -15.09, "lower_mark_eV": -15.2, "upper_mark_eV": -15.0}, "Mn 3d": {"electrons_per_atom": 5.5, "centre_eV": -3.3, "lower_mark_eV": -4.3, "upper_mark_eV": -1.4}, "P 3p": {"electrons_per_atom": 4.5, "centre_eV": -2.32, "lower_mark_eV": -3.9, "upper_mark_eV": -0.8}}, "states_at_the_fermi_level_per_eV_per_atom": 0.25, "mean_states_per_eV_per_atom_in_ranges_from_the_fermi_level": {"−1.5 to 0 eV": 0.33, "−0.3 to 0 eV": 0.17, "0 to 0.3 eV": 0.31, "0 to 1.5 eV": 0.28}, "shares_at_the_fermi_level_percent": {"P 3p": 64, "Mn 3d": 21, "the rest": 16}, "states_at_the_fermi_level_per_eV_per_atom_of_its_element": {"Mn 3d": 0.31, "P 3p": 0.47}}, "ground_state": {"method": "r²SCAN", "program": "our DFT code", "energy_above_hull_meV_per_atom": 24, "magnetic_order": "ferromagnetic", "kind_of_order_is_decided_in_this_method": false}, "notes_on_the_results": {"notes": ["Within 1.5 eV of the Fermi level the density of states, per eV and atom and averaged over about 0.1 eV, is highest (0.65) at +1.10 eV. It stays above half of that from +0.98 to +1.23 eV. Within 1.5 eV of the Fermi level it is lowest (0.015) at +0.75 eV.", "The remaining notes are on the crystal's structure and ground state.", "The magnetic order is undecided, since the lowest states are too close to rank with confidence."]}, "run_times": {"this_property": ["Our DFT code, r²SCAN single point with density of states (12 atoms, 6×6×6 k-mesh, 12×12×12 k-mesh for the density of states, spin-polarised): 83 s on 16 vCPUs (Intel Xeon)."]}}